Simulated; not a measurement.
{"formula": "Ge", "space_group": "Fd-3m", "property": "the elastic constants, and the bulk, shear and Young's moduli, in a hybrid", "method": {"name": "small strains in a hybrid, starting from the crystal as relaxed in PBE0", "program": "dft", "run_in": "PBE0", "as_run": ["The DFT code strained the relaxed crystal in PBE0. Its stresses are corrected for a coarse k-mesh by runs of r²SCAN."], "in_general": "The crystal is strained slightly along each independent direction, in the hybrid that relaxed it and its own magnetic order. Each cell's atoms are relaxed on a coarse k-mesh, and r²SCAN's change of stress on a fine one corrects for that, except in a magnetic or correlated insulator, or where a strain nearly closes r²SCAN's gap. The moduli are Hill's means at 0 K. The DFT code relaxes the crystal and each strained cell's atoms, and gives the stresses. Our own scripts combine them and fit the constants."}, "notes": ["The DFT code strained the relaxed crystal in PBE0. Its stresses are corrected for a coarse k-mesh by runs of r²SCAN."], "values": {"bulk_modulus_in_GPa": 74, "shear_modulus_in_GPa": 57, "Young's_modulus_in_GPa": 136}, "structure": {"origin_choice": 2, "cell": {"a": 5.677}, "sites": [["Ge", "8a", 0.125, 0.125, 0.125]], "relaxed_in": "PBE0", "starting_structure": "a measured one from the Crystallography Open Database"}, "notes_on_the_results": {"notes": ["Elastic constants in GPa (atoms relaxed under strains of about 1%): C₁₁ = 130, C₁₂ = 46.4, C₄₄ = 69.7.", "A polycrystal, by Hill's mean: bulk modulus 74.3 GPa, shear modulus 56.9 GPa, Young's modulus 136 GPa, Poisson's ratio 0.20.", "Held at the hybrid's lattice and not its own, and with its atoms relaxed, r²SCAN gives a bulk modulus of 70.8 GPa and a shear modulus of 55.1 GPa."]}, "run_times": {"this_calculation": ["r²SCAN relaxation in a fixed cell for the elastic constants (2 atoms, 20×20×20 k-mesh, 1 step): 9 s on 4 vCPUs (Intel Xeon).", "r²SCAN relaxation in a fixed cell for the elastic constants, 2 runs (2 atoms, 20×20×20 k-mesh, 3 steps): 9 to 31 s each on 16 vCPUs (AMD EPYC).", "PBE0 relaxation in a fixed cell for the elastic constants, 2 runs (2 atoms, 6×6×6 k-mesh, 1 step): 7 to 13 s each on 16 vCPUs (AMD EPYC).", "r²SCAN single point for the elastic constants, 4 runs (2 atoms): from 1 s (6×6×6 k-mesh) to 12 s (20×20×20 k-mesh) on 4 vCPUs (AMD EPYC), summing to 27 s.", "Together these used 18 vCPU-minutes."]}}